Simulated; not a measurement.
{"formula": "MgZrSb", "space_group": "P4/nmm", "property": "Mössbauer parameters", "of": {"nucleus": "121Sb"}, "method": {"name": "r²SCAN", "program": "dft", "known_error": "In our tests its isomer shifts missed 16 measured ones by 0.5 mm/s on average, and its quadrupole couplings missed 83 measured ones of various elements, three of them Sb's, by 10% in the median."}, "notes": ["The parameters are for atoms at rest. Velocities are for the γ ray of 37.13 keV. The coupling is eQVzz, for the ground level's tabulated quadrupole moment Q of −543 mb (Stone, IAEA, INDC(NDS)-0833, 2021).", "The isomer shift is against InSb, from the density at the nucleus by a straight line that is fitted to the measured shifts of 16 sites. In our tests that line put InSb itself at +0.47 mm/s, and not at zero. How well it ranks similar crystals hasn't been tested.", "Spin–orbit coupling is left out, which can move the gradients at and beside Sb. In our tests it moved some heavy elements' by next to nothing, and Bi's in Bi₂Se₃ by over half."], "structure": {"origin_choice": 2, "cell": {"a": 4.344, "c": 7.407}, "sites": [["Mg", "2c", 0.25, 0.25, 0.3237], ["Zr", "2a", 0.75, 0.25, 0], ["Sb", "2c", 0.25, 0.25, 0.7126]], "relaxed_in": "r²SCAN", "starting_structure": "a calculated one from the Alexandria database"}, "values": {"sites": {"Sb": {"isomer_shift_mm_per_s": 1.65, "quadrupole_coupling_mm_per_s": 3.57, "Vzz_1e21_V_per_m2": -8.13, "asymmetry": 0, "Vzz_axis": "along c (towards a neighbouring Mg)"}}}, "ground_state": {"method": "r²SCAN", "program": "dft", "energy_above_hull_meV_per_atom": 0, "magnetic_order": "none"}, "notes_on_the_results": {"notes": ["By Löwdin's projections, Sb's valence shell holds 1.67 s and 4.31 p electrons, of which the p orbital along the axis of Vzz holds 1.47 electrons, and the two across it 1.42 each on average. These counts move charge from anions to cations, so they compare only between sites with like neighbours, and to about 0.03 electron. In our tests an imbalance of under 0.2 electron followed the gradient poorly. In a few test crystals an s electron was worth about −19 mm/s of shift, and a p electron +1."]}, "run_times": {"this_property": ["r²SCAN single point with electric field gradients (6 atoms, 2,800 k-points): 12 s on 16 vCPUs (AMD EPYC).", "r²SCAN single point with electric field gradients (6 atoms, 1,440 k-points): 19 s on 4 vCPUs (AMD EPYC).", "r²SCAN single point (6 atoms, 640 k-points): 13 s on 4 vCPUs (AMD EPYC).", "Together these used 5.3 vCPU-minutes."]}}